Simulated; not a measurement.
{"formula": "C18H16N2", "space_group": "P-1", "property": "Bader charges", "method": {"name": "r²SCAN+rVV10, with Bader's analysis of the density", "program": "our DFT code", "known_error": "In our tests on over 100 crystals, our DFT code's and VASP's mean charges of an element differed by 0.01 e in the median, and by about 0.3 e at most, in perchlorates, where our DFT code's match a calculation with all the electrons."}, "notes": ["Sites are numbered by element in the order of the structure's list, and are given only where an element's atoms differ by 0.05 e or more.", "A Bader charge is not an oxidation state: in a salt it's usually smaller, and in an alloy it also counts how the atoms share the space.", "Our own script averages the atoms' charges, and gives any maximum of the density on a bond between two like atoms of a non-metal or metalloid to those atoms.", "The remaining notes are on the crystal's structure and ground state.", "In a crystal of molecules, the gap in r²SCAN+rVV10 was typically 35 to 45% narrower than by G₀W₀ in our tests."], "structure": {"cell": {"a": 5.02, "b": 11.614, "c": 12.114, "alpha": 109.88, "beta": 100.35, "gamma": 101.22}, "sites": [["C", "2i", 0.0292, 0.0808, 0.4089], ["C", "2i", 0.0558, 0.1855, 0.2759], ["C", "2i", 0.0888, 0.7437, 0.6355], ["C", "2i", 0.1057, 0.813, 0.5475], ["C", "2i", 0.1205, 0.2061, 0.176], ["C", "2i", 0.126, 0.0861, 0.3043], ["C", "2i", 0.1727, 0.4246, 0.904], ["C", "2i", 0.216, 0.314, 0.9366], ["C", "2i", 0.2575, 0.1275, 0.1071], ["C", "2i", 0.2651, 0.0078, 0.2356], ["C", "2i", 0.2978, 0.4243, 0.8047], ["C", "2i", 0.3107, 0.5082, 0.7451], ["C", "2i", 0.3307, 0.0294, 0.1368], ["C", "2i", 0.382, 0.2479, 0.8512], ["C", "2i", 0.4198, 0.3232, 0.7732], ["C", "2i", 0.4273, 0.6106, 0.3771], ["C", "2i", 0.4424, 0.695, 0.3185], ["C", "2i", 0.45, 0.4902, 0.6542], ["H", "2i", -0.0054, 0.7509, 0.4531], ["H", "2i", 0.0307, 0.3569, 0.4124], ["H", "2i", 0.014, 0.2502, 0.9264], ["H", "2i", 0.0672, 0.2823, 0.152], ["H", "2i", 0.2149, 0.5859, 0.7708], ["H", "2i", 0.2699, 0.148, 0.7954], ["H", "2i", 0.298, 0.746, 0.6831], ["H", "2i", 0.322, 0.8525, 0.5479], ["H", "2i", 0.3069, 0.142, 0.0285], ["H", "2i", 0.3204, 0.9327, 0.2607], ["H", "2i", 0.3293, 0.3498, 0.0327], ["H", "2i", 0.3173, 0.6226, 0.4478], ["H", "2i", 0.3468, 0.7731, 0.3439], ["H", "2i", 0.4387, 0.9701, 0.0819], ["H", "2i", 0.4131, 0.7492, 0.0966], ["H", "2i", 0.4667, 0.5553, 0.6077], ["N", "2i", 0.052, 0.5098, 0.9537], ["N", "2i", 0.0558, 0.994, 0.4507]], "relaxed_in": "r²SCAN+rVV10", "starting_structure": "a measured one from the Crystallography Open Database"}, "values": {"mean_charges_e": {"C": 0.05, "H": 0.05, "N": -0.85}, "charges_of_unlike_sites_e": {"C1": 0.7, "C2": -0.04, "C3": 0.0, "C4": -0.01, "C5": -0.04, "C6": -0.04, "C7": 0.7, "C8": -0.01, "C9": -0.04, "C10": -0.03, "C11": -0.03, "C12": -0.03, "C13": -0.03, "C14": 0.0, "C15": -0.03, "C16": -0.04, "C17": -0.02, "C18": -0.04}, "mean_basin_volumes_Å3": {"C": 9.9, "H": 6.5, "N": 15.6}}, "ground_state": {"method": "r²SCAN+rVV10", "program": "our DFT code", "energy_above_hull_meV_per_atom": 180, "magnetic_order": "none"}, "notes_on_the_results": {"notes": ["The remaining notes are on the crystal's structure and ground state.", "Its volume ends 6% smaller than in the measured structure from which it began. The calculation leaves out thermal and zero-point expansion."]}, "run_times": {"this_property": ["Our DFT code, r²SCAN+rVV10 single point with Bader charges (72 atoms, 72 k-points): 53 s on 16 vCPUs (Intel Xeon)."]}}